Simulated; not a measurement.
{"formula": "Pb(SCN)2", "space_group": "C2/c", "property": "band gap", "method": {"name": "HSE06, without phonons or spin–orbit coupling, but for the values that name the coupling", "program": "dft", "known_error": "In our tests on 56 compounds of Tl, Pb or Bi, HSE06 without spin–orbit coupling missed the measured gap by 0.5 eV on average, and was usually too wide."}, "notes": ["HSE06's band edges were sought on its k-mesh, at points where the ground state's bands lie at or near their edges, and where its own levels pointed to a narrower gap. So a place that symmetry doesn't fix is usually taken from those bands, and is only rough.", "The change that spin–orbit coupling makes to the gap is from HSE06 made self-consistent with it.", "In our tests on 16 gaps under 4 eV, HSE06 with the coupling was 0.2 eV narrower than measured on average, and it can be 1 eV narrower in an ionic crystal.", "Coordinates of k are in the reciprocal axes of the conventional cell."], "structure": {"cell": {"a": 9.692, "b": 6.537, "c": 8.105, "beta": 91.86}, "sites": [["Pb", "4e", 0, 0.0987, 0.25], ["C", "8f", 0.1191, 0.3643, 0.8973], ["N", "8f", 0.0568, 0.2215, 0.9438], ["S", "8f", 0.2063, 0.4422, 0.3309]], "relaxed_in": "r²SCAN+rVV10", "starting_structure": "a measured one from the Crystallography Open Database"}, "values": {"band_gap_eV": 3.4, "gap_type": "indirect", "valence_top_at": "near k = (1, 0.18, 0)", "conduction_bottom_at": "near k = (0, 0.59, 0)", "least_direct_gap_eV": 3.53, "least_direct_gap_at": "near k = (0, 0.71, 0)", "band_gap_with_spin_orbit_eV": 2.96, "least_direct_gap_with_spin_orbit_eV": 3.06}, "ground_state": {"method": "r²SCAN+rVV10", "program": "dft", "energy_above_hull_meV_per_atom": 250, "band_gap_eV": 2.85, "band_gap_with_spin_orbit_eV": 2.44, "magnetic_order": "none"}, "notes_on_the_results": {"notes": ["At their nearest, the two edges' k-points lie 0.22 Å⁻¹ apart."]}, "run_times": {"this_property": ["HSE06 single point with band energies, 2 runs (14 atoms): 10 s (18 k-points, bands at 4 k-points) and 17 s (48 k-points, bands at 5 k-points) on 16 vCPUs (AMD EPYC).", "HSE06+SOC single point with band energies (14 atoms, 18 k-points, bands at 4 k-points): 60 s on 16 vCPUs (AMD EPYC).", "Together these used 23 vCPU-minutes."]}}